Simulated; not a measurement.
{"series": "Loss of X from Hf(OtBu)X3 as a radical, in the gas", "what_changes": "the ligand X", "about": "These values are gathered from the members' own records, and the series may have further members that aren't given here. A pair of members is compared in the methods that have both. The methods disagree on it if two put it in opposite orders, each by more than any stated margin, and it's otherwise too close to tell if one is within that margin. Signs are counted likewise. A percentage is null where the mean size is within the margin. Agreement between methods doesn't show that they're right.", "quantities": [{"quantity": "the reaction's enthalpy at 298 K, in kJ/mol", "methods_and_checks": ["Single points, in Gaussian bases, on PBE0-D3(BJ) structures, with shared vibrational and spin–orbit terms. CCSD(T) is in a triple-zeta basis, with MP2's correction to quadruple zeta. A member may never have been made. The check that follows covers only the members that are marked as within it. On 30 measured transition metals' bond enthalpies (nearly all to F, Cl or methyl, and none of them to Zr or Hf), ωB97M-V is off by a mean of 18 kJ/mol (4.8%), and passes the marks that were set beforehand."], "members": [{"member": "HfCl3(OtBu) (X = Cl)", "ωB97M-V": 513.5, "PBE0-D3(BJ)": 507.4, "r²SCAN-D4": 511.6, "ωB97M(2)": 510.8, "CCSD(T)": 510.1}, {"member": "Hf(NMe2)3(OtBu) (X = NMe2, dimethylamido)", "ωB97M-V": 391.3, "PBE0-D3(BJ)": 372.1, "r²SCAN-D4": 362.6, "ωB97M(2)": 394.8}, {"member": "Hf(OMe)3(OtBu) (X = OMe, methoxo)", "ωB97M-V": 483.5, "PBE0-D3(BJ)": 463.1, "r²SCAN-D4": 459.2, "ωB97M(2)": 485.1, "CCSD(T)": 496.2}], "agreement": {"margin": 4.0, "all methods": {"on_each_member's_sign": {"agree": 3, "disagree": 0}, "on_each_pair's_order": {"agree": 3, "disagree": 0}}, "PBE0-D3(BJ) against ωB97M-V": {"on_each_member's_sign": {"agree": 3, "disagree": 0}, "on_each_pair's_order": {"agree": 3, "disagree": 0}, "mean_difference": -15.2, "mean_absolute_difference_as_percent_of_the_mean_size": 3.3, "mean_absolute_difference_in_changes_between_members_as_percent_of_their_mean_size": 11.7}, "r²SCAN-D4 against ωB97M-V": {"on_each_member's_sign": {"agree": 3, "disagree": 0}, "on_each_pair's_order": {"agree": 3, "disagree": 0}, "mean_difference": -18.3, "mean_absolute_difference_as_percent_of_the_mean_size": 4.0, "mean_absolute_difference_in_changes_between_members_as_percent_of_their_mean_size": 21.9}, "ωB97M(2) against ωB97M-V": {"on_each_member's_sign": {"agree": 3, "disagree": 0}, "on_each_pair's_order": {"agree": 3, "disagree": 0}, "mean_difference": 0.8, "mean_absolute_difference_as_percent_of_the_mean_size": 0.6, "mean_absolute_difference_in_changes_between_members_as_percent_of_their_mean_size": 5.1}, "CCSD(T) against ωB97M-V": {"on_each_member's_sign": {"agree": 2, "disagree": 0}, "on_each_pair's_order": {"agree": 1, "disagree": 0}, "mean_difference": 4.65, "mean_absolute_difference_as_percent_of_the_mean_size": 1.6, "mean_absolute_difference_in_changes_between_members_as_percent_of_their_mean_size": 53.7}}}, {"quantity": "the length of the bond that breaks, in Å", "methods_and_checks": ["Relaxed in PBE0-D3(BJ), in the DFT code. On 33 measured gas-phase bond lengths, PBE0-D3(BJ) is off by a mean of 0.009 Å (0.5%), and passes the marks that were set beforehand."], "members": [{"member": "HfCl3(OtBu) (X = Cl)", "PBE0-D3(BJ)": 2.329}, {"member": "Hf(NMe2)3(OtBu) (X = NMe2, dimethylamido)", "PBE0-D3(BJ)": 2.035}, {"member": "Hf(OMe)3(OtBu) (X = OMe, methoxo)", "PBE0-D3(BJ)": 1.916}]}]}